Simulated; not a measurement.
{"formula": "Ti4AsTe5", "space_group": "C2/m", "property": "electric field gradients and quadrupole couplings", "method": {"name": "r²SCAN", "program": "dft", "known_error": "In our tests on 74 crystals, 83 quadrupole couplings of various elements lay typically 10% from the measured ones, and within 25% four times in five, though small ones can be far off."}, "notes": ["The gradients are for atoms at rest. Vzz is the tensor's principal value of largest size. A coupling is the size of eQVzz/h, for the isotope's tabulated quadrupole moment Q (Stone, IAEA, INDC(NDS)-0833, 2021). A site's number counts its element's sites in the structure's order.", "Spin–orbit coupling is left out, which can move the gradients at and beside Te. In our tests it moved some heavy elements' by next to nothing, and Bi's in Bi₂Se₃ by over half."], "caution": "Some of these results are doubtful; see the notes after them.", "values": {"sites": {"Ti1": {"Vzz_1e21_V_per_m2": -2.39, "asymmetry": 0.6, "isotope": "49Ti", "quadrupole_coupling_size_MHz": 14.3, "highest_NQR_line_MHz": 2.95}, "Ti2": {"Vzz_1e21_V_per_m2": -1.68, "asymmetry": 0.38, "isotope": "49Ti", "quadrupole_coupling_size_MHz": 10.0, "highest_NQR_line_MHz": 2.12}, "As": {"Vzz_1e21_V_per_m2": -3.13, "asymmetry": 0.37, "Vzz_axis": "towards a neighbouring Ti", "isotope": "75As", "quadrupole_coupling_size_MHz": 23.5, "highest_NQR_line_MHz": 12.0}, "Te1": {"Vzz_1e21_V_per_m2": -17.8, "asymmetry": 0.1}, "Te2": {"Vzz_1e21_V_per_m2": -8.45, "asymmetry": 0.8}, "Te3": {"Vzz_1e21_V_per_m2": -9.05, "asymmetry": 0.06}}}, "structure": {"cell": {"a": 16.984, "b": 3.754, "c": 7.823, "beta": 102.18}, "sites": [["Ti", "4i", 0.1501, 0, 0.0739], ["Ti", "4i", 0.4988, 0, 0.2222], ["As", "2a", 0, 0, 0], ["Te", "2c", 0, 0, 0.5], ["Te", "4i", 0.3289, 0, 0.1738], ["Te", "4i", 0.3366, 0, 0.6652]], "relaxed_in": "r²SCAN", "starting_structure": "a calculated one from the Alexandria database"}, "ground_state": {"method": "r²SCAN", "program": "dft", "energy_above_hull_meV_per_atom": 71, "magnetic_order": "none"}, "notes_on_the_results": {"notes": ["By Löwdin's projections, As's p orbital along the axis of Vzz holds 1.34 electrons, and the two across it 1.33 each on average. These counts move charge from anions to cations, so they compare only between sites with like neighbours, and to about 0.03 electron. In our tests an imbalance of under 0.2 electron followed the gradient poorly.", "At Ti1, Ti2, Te1, Te2 and Te3, a coarser mesh of k-points may change the gradient by up to a quarter, or by 0.04 × 10²¹ V/m² where it is small.", "Where the asymmetry is near 1, Vzz's sign and axis say little."]}, "run_times": {"this_property": ["r²SCAN single point with electric field gradients, 2 runs (10 atoms): 18 s (864 k-points) and 33 s (1,728 k-points) on 16 vCPUs (AMD EPYC).", "r²SCAN single point (10 atoms, 392 k-points): 32 s on 16 vCPUs (Intel Xeon).", "Together these used 22 vCPU-minutes."]}}